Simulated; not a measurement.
{"formula": "MgIn2S4", "space_group": "Fd-3m", "property": "Seebeck coefficient against doping and temperature", "of": {"carriers": "electrons"}, "method": {"name": "Boltzmann equation at a constant relaxation time, on r²SCAN's bands with spin–orbit coupling", "program": "The DFT code and BoltzTraP2 26.3.1"}, "notes": ["BoltzTraP2 interpolated the bands from 104 k-points that symmetry leaves distinct, and misses further points near the edges by about 2 meV.", "Each mass is that of one parabolic band with as many electrons and the same conductivity or Seebeck coefficient.", "While one sign of carrier conducts, the coefficient depends on how the relaxation time changes with energy, and not on its length. The second set of values has scattering in proportion to the density of states, which in doped crystals missed measurements by more, nearly always falling short, and sometimes had the wrong sign.", "The highest power factor is sought among the dopings of 10¹⁷ to 10²¹ per cm³ that give the coefficient the carriers' own sign, and leave the Fermi level within 0.5 eV of the gap.", "Doping only moves the Fermi level in the static crystal's bands, which is crude at 10²¹ per cm³. Phonon drag and polarons are left out, and whether the crystal can be so doped or so heated isn't calculated.", "The remaining notes are on the crystal's structure and ground state.", "The gap in r²SCAN is typically 20 to 30% too narrow, by our tests."], "caution": "Some of these results are doubtful; see the notes after them.", "structure": {"origin_choice": 2, "cell": {"a": 10.8}, "sites": [["Mg", "8a", 0.125, 0.125, 0.125], ["In", "16d", 0.5, 0.5, 0.5], ["S", "32e", 0.257, 0.257, 0.257]], "relaxed_in": "r²SCAN", "starting_structure": "a calculated one from the Materials Project"}, "values": {"net_doping_per_cm3": [1e+18, 1e+19, 1e+20, 1e+21], "seebeck_coefficient_microvolt_per_K": {"300 K": [-471, -276, -108, -28], "600 K": [-562, -365, -178, -56], "900 K": [-616, -419, -227, -81]}, "seebeck_coefficient_with_scattering_by_density_of_states_microvolt_per_K": {"300 K": [-411, -224, -76, -13], "600 K": [-510, -314, -136, -27], "900 K": [-563, -366, -178, -43]}, "conductivity_over_relaxation_time_1e18_per_ohm_m_s": {"300 K": [0.069, 0.69, 6.8, 61], "600 K": [0.068, 0.68, 6.7, 61], "900 K": [0.066, 0.66, 6.5, 60]}, "fermi_level_above_the_conduction_band_bottom_eV": {"300 K": [-0.07, -0.01, 0.09, 0.4], "600 K": [-0.2, -0.08, 0.07, 0.4], "900 K": [-0.35, -0.17, 0.03, 0.39]}, "conductivity_mass_in_electron_masses": {"300 K": [0.41, 0.41, 0.41, 0.46], "600 K": [0.42, 0.42, 0.42, 0.46], "900 K": [0.43, 0.43, 0.43, 0.47]}, "seebeck_mass_in_electron_masses": {"300 K": [0.84, 0.84, 0.85, 0.95], "600 K": [0.85, 0.85, 0.86, 0.94], "900 K": [0.86, 0.87, 0.87, 0.94]}, "highest_power_factor_over_relaxation_time_1e10_W_per_m_K2_s": {"300 K": 8.1, "600 K": 23, "900 K": 42}, "doping_at_that_power_factor_per_cm3": {"300 K": 7e+19, "600 K": 2e+20, "900 K": 4e+20}, "seebeck_coefficient_at_that_power_factor_microvolt_per_K": {"300 K": -132, "600 K": -131, "900 K": -124}, "gap_of_these_bands_eV": 2.19}, "ground_state": {"method": "r²SCAN", "program": "dft", "energy_above_hull_meV_per_atom": 0, "magnetic_order": "none"}, "notes_on_the_results": {"notes": ["The bands have a gap of 2.19 eV, against a gap of 2.20 eV without spin–orbit coupling.", "Within 0.3 eV of their bottom, the conduction bands have minima at Γ (one valley, shared by 3 bands).", "The remaining notes are on the crystal's structure and ground state.", "Only estimates put some other structures of this formula higher, so one may still be lower. They rest partly on a stored DFT result in the DFT code's r²SCAN+rVV10, shifted by a fit to the scale of the DFT code's r²SCAN, and partly on a structure that a learned potential relaxed, and DFT didn't."], "on_the_method": {"known_error": "In our only tests with gaps over 1 eV in r²SCAN, on three oxides and TiCoSb, whose gaps reach 2.2 eV, it fell short of all 14 measured coefficients, typically by a third."}}, "run_times": {"this_property": ["r²SCAN+SOC single point with band energies, 3 runs (14 atoms, 3×3×3 k-mesh): from 10 s (bands at 10 k-points) to 30 s (bands at 65 k-points) on 16 vCPUs (AMD EPYC), summing to 59 s.", "BoltzTraP2, band interpolation and Boltzmann transport (14 atoms, 15 bands, 104 irreducible k-points): 4 s on 4 vCPUs (Intel Xeon).", "BoltzTraP2, band interpolation and search for valleys (14 atoms, 15 bands, 104 irreducible k-points): 2 s on 4 vCPUs (Intel Xeon).", "Together these used 16 vCPU-minutes."]}}